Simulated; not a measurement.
{"formula": "LiSeF5", "space_group": "Cc", "property": "electric field gradients and quadrupole couplings", "method": {"name": "r²SCAN", "program": "dft", "known_error": "In our tests on 74 crystals, 83 quadrupole couplings of various elements lay typically 10% from the measured ones, and within 25% four times in five, though small ones can be far off."}, "notes": ["The gradients are for atoms at rest. Vzz is the tensor's principal value of largest size. A coupling is the size of eQVzz/h, for the isotope's tabulated quadrupole moment Q (Stone, IAEA, INDC(NDS)-0833, 2021). A site's number counts its element's sites in the structure's order.", "The remaining notes are on the crystal's structure and ground state.", "The gap of a halide in r²SCAN is typically 25 to 35% too narrow, by our tests."], "caution": "Some of these results are doubtful; see the notes after them.", "values": {"sites": {"Li": {"Vzz_1e21_V_per_m2": 0.04, "asymmetry": 0.85, "Vzz_axis": "at 48° to its shortest bond (to F)", "isotope": "7Li", "quadrupole_coupling_size_MHz": 0.039, "highest_NQR_line_MHz": 0.022}, "Se": {"Vzz_1e21_V_per_m2": -24.7, "asymmetry": 0.08}, "F1": {"Vzz_1e21_V_per_m2": 15.9, "asymmetry": 0.18}, "F2": {"Vzz_1e21_V_per_m2": 15.8, "asymmetry": 0.07}, "F3": {"Vzz_1e21_V_per_m2": 16.0, "asymmetry": 0.02}, "F4": {"Vzz_1e21_V_per_m2": 16.2, "asymmetry": 0.09}, "F5": {"Vzz_1e21_V_per_m2": 26.2, "asymmetry": 0.03}}}, "structure": {"cell": {"a": 8.837, "b": 6.774, "c": 7.077, "beta": 112.14}, "sites": [["Li", "4a", 0, 0.156, 0], ["Se", "4a", 0.224, 0.2759, 0.724], ["F", "4a", 0.0928, 0.3332, 0.8723], ["F", "4a", 0.1459, 0.0149, 0.6926], ["F", "4a", 0.3274, 0.4807, 0.3039], ["F", "4a", 0.3883, 0.2027, 0.6329], ["F", "4a", 0.3586, 0.1935, 0.9544]], "relaxed_in": "r²SCAN", "starting_structure": "a calculated one from the Alexandria database"}, "ground_state": {"method": "r²SCAN", "program": "dft", "energy_above_hull_meV_per_atom": 14, "magnetic_order": "none"}, "notes_on_the_results": {"notes": ["Where the asymmetry is near 1, Vzz's sign and axis say little.", "The remaining notes are on the crystal's structure and ground state.", "The crystal's relaxation moved far from the starting structure."]}, "run_times": {"this_property": ["r²SCAN single point with electric field gradients (14 atoms, 192 k-points): 13 s on 4 vCPUs (AMD EPYC)."]}}